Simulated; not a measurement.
{"material": "amorphous Hf₇₁Si₂₉ oxide", "family": "amorphous high-κ oxides", "design": {"base": "Hf", "second": "Si", "second_percent": 29, "third": null, "third_percent": 0, "fourth": null, "fourth_percent": 0, "nitrogen": 0}, "nominal_atomic_percent": {"Hf": 23.67, "O": 66.67, "Si": 9.67}, "method": "One cell of this glass, which learned potentials quenched from the melt and DFT then relaxed. One cell's values scatter about the glass's. Springs kept the hot anions from pairing. So fast a quench leaves more disorder than a real glass has, and the composition may really crystallise or unmix. VASP then calculated the cells in r²SCAN+rVV10 at one k-point, without spin. A cell counts as relaxed if no force is over 0.15 eV/Å. A learned potential proposes how the ions follow a strain or a field, and directions in which it slides are pinned. That can leave one cell's modulus a fifth too high. The moduli are Voigt's averages, an upper bound. Neighbours are counted within 1.32 times the cation's usual distance to its three nearest anions, and their means are over the cations. The mean bond length averages each kind of bond's median. The formation energy is from the elements' crystals and molecules, whose runs had their own cutoff and k-meshes, with no correction. The electrons' responses are plain r²SCAN's. The spectrum is of independent electrons on a finer mesh, with the empty bands raised by HSE06's shift. Tauc's line is fitted where α is 30,000 to 200,000 per cm, and no gap is given where it ends well below the cells' lowest transitions. The index is at 633 nm, from ε∞ in a finite field, with that spectrum's dispersion.", "check_against_measurements": {"summary": "Against measurements on dense films and bulk glasses of oxides and oxynitrides, this method's mean error, and its root-mean-square error in a change, were: density 1% low and 5% (45 cases); Young's modulus 18% low and 21% (29 cases); index 1% high and 3% (34 cases); dielectric constant κ 3% low and 37% (76 cases); Tauc gap 13% low and 23% (31 cases, and 1 with no value). Over amorphous materials of all sorts, they were 1% high and 2% for 50 bond lengths, and 1% high and 13% for 53 coordination numbers. No formation energy or thermal conductivity was compared.", "properties": {"density": {"bar": "met", "least_change_taken_as_resolved": "12%"}, "Young's modulus": {"bar": "missed, with an error in a change of 21% (23% among films), against a bar of 11% and 64% for predicting no change", "least_change_taken_as_resolved": "26%"}, "refractive index": {"bar": "missed, with an error in a change of 4.1% among films, against a bar of 3.5% and 19% for predicting no change", "least_change_taken_as_resolved": "7%"}, "dielectric constant κ": {"bar": "missed, with an error in a change of 37% (45% among films), against a bar of 15% and 90% for predicting no change", "least_change_taken_as_resolved": "57%"}, "Tauc gap": {"bar": "missed, with an error in a change of 23%, against a bar of 9% and 39% for predicting no change", "least_change_taken_as_resolved": "26%"}, "mean bond length": {"bar": "missed, with an error in a change of 2.7% among films, against a bar of 2% and 22% for predicting no change", "least_change_taken_as_resolved": "4%"}, "mean coordination number": {"bar": "missed, with an error in a change of 13% (15% among films), against a bar of 10% and 69% for predicting no change", "least_change_taken_as_resolved": "17%"}}}, "atoms_in_the_cell": {"Hf": 24, "O": 68, "Si": 10}, "density_g_per_cm3": 6.955, "youngs_modulus_gpa": 92.09, "mean_coordination": 5.441, "mean_bond_length_angstrom": 1.989, "formation_energy_ev_per_atom": -3.465, "static_dielectric_constant": 13.171, "refractive_index": 1.878, "tauc_gap_ev": 6.085, "bulk_modulus_gpa": 74.144, "shear_modulus_gpa": 35.611, "electronic_dielectric_constant": 3.444, "hse06_gap_between_levels_at_gamma_ev": 5.756, "failures": [], "structure_from_the_learned_potential": {"cubic_cell_side_angstrom": 11.072, "positions_angstrom": {"Hf": [[2.985, 10.904, 8.56], [8.012, 6.236, 3.434], [3.361, 9.182, 0.269], [4.666, 9.673, 5.868], [10.804, 7.408, 0.658], [9.121, 10.832, 1.696], [8.798, 0.777, 6.654], [7.017, 8.071, 0.269], [7.141, 2.829, 2.209], [3.379, 4.9, 4.707], [6.195, 0.239, 0.101], [1.622, 2.726, 2.718], [0.438, 10.19, 10.63], [4.726, 7.97, 2.987], [9.232, 4.019, 7.543], [9.037, 1.937, 9.967], [0.33, 6.16, 3.604], [5.699, 1.498, 8.137], [1.779, 8.198, 6.015], [8.503, 5.056, 0.116], [10.765, 10.088, 4.301], [2.984, 5.625, 1.424], [6.403, 3.86, 6.008], [5.694, 5.121, 9.124]], "O": [[2.794, 9.666, 6.865], [7.578, 4.866, 1.908], [5.704, 2.446, 3.632], [4.75, 4.935, 6.048], [3.143, 2.773, 10.198], [9.79, 4.965, 4.143], [6.298, 8.382, 9.542], [10.551, 5.351, 11.003], [0.457, 7.937, 4.427], [5.341, 9.6, 0.763], [8.797, 3.985, 9.471], [5.461, 2.225, 0.658], [7.283, 1.087, 9.578], [10.247, 0.448, 5.447], [10.55, 8.749, 9.456], [2.396, 0.92, 2.449], [8.386, 2.962, 0.522], [9.14, 3.037, 5.756], [10.366, 9.297, 1.1], [3.977, 7.367, 1.094], [5.924, 9.271, 4.154], [4.768, 0.469, 9.706], [3.374, 9.552, 2.458], [6.929, 5.945, 10.398], [7.356, 0.841, 1.723], [8.689, 9.818, 3.503], [8.763, 2.565, 3.28], [7.828, 9.892, 0.302], [7.281, 2.12, 7.046], [4.664, 0.037, 7.261], [8.809, 7.175, 0.222], [1.478, 8.466, 0.073], [7.947, 7.746, 4.79], [9.734, 2.098, 8.077], [7.495, 10.417, 5.778], [2.411, 1.69, 8.059], [4.061, 0.314, 4.374], [5.395, 8.426, 7.12], [0.667, 3.243, 9.632], [1.25, 6.728, 1.888], [3.603, 8.159, 4.835], [10.843, 5.13, 7.347], [0.84, 10.594, 8.618], [1.971, 5.173, 10.863], [1.694, 7.022, 7.635], [2.367, 10.842, 10.666], [4.524, 6.565, 8.668], [1.877, 4.801, 3.155], [10.106, 0.613, 11.04], [1.708, 10.243, 4.417], [1.7, 5.679, 5.585], [5.027, 2.214, 6.062], [3.784, 8.987, 9.329], [4.197, 6.006, 3.262], [0.532, 3.28, 1.163], [11.063, 9.064, 6.612], [3.199, 2.883, 4.335], [4.714, 4.71, 10.968], [10.745, 0.191, 2.758], [5.207, 3.318, 8.536], [0.219, 2.838, 4.098], [9.846, 6.802, 2.482], [9.306, 10.504, 7.992], [6.614, 7.432, 2.279], [7.313, 4.882, 7.489], [3.352, 3.527, 1.622], [7.103, 4.83, 4.478], [2.266, 4.34, 7.924]], "Si": [[9.769, 3.307, 4.285], [2.811, 10.777, 3.381], [10.658, 9.629, 8.076], [1.338, 5.505, 7.257], [2.161, 3.015, 8.912], [4.212, 3.206, 0.26], [4.513, 1.911, 4.579], [0.674, 4.23, 10.943], [5.006, 8.104, 8.645], [7.543, 9.302, 4.589]]}}, "structure_relaxed_by_dft": {"cubic_cell_side_angstrom": 11.051, "positions_angstrom": {"Hf": [[2.934, 10.854, 8.536], [8.008, 6.187, 3.293], [3.368, 9.317, 0.296], [4.61, 9.619, 5.871], [10.76, 7.477, 0.518], [9.074, 10.877, 1.762], [8.749, 0.509, 6.801], [7.002, 8.134, 0.268], [7.143, 2.975, 2.274], [3.515, 5.022, 4.68], [6.183, 0.316, 0.171], [1.681, 2.845, 2.763], [0.432, 10.274, 10.684], [4.729, 8.039, 2.914], [9.294, 3.926, 7.462], [9.012, 1.976, 9.978], [0.317, 6.192, 3.472], [5.674, 1.441, 8.157], [1.76, 8.1, 6.018], [8.461, 5.103, 11.014], [10.715, 10.024, 4.344], [3.016, 5.69, 1.352], [6.57, 3.601, 5.775], [5.678, 5.089, 8.903]], "O": [[2.754, 9.584, 6.864], [7.489, 4.974, 1.713], [5.81, 2.34, 3.825], [4.99, 4.856, 5.906], [3.124, 2.761, 10.23], [9.778, 4.985, 4.029], [6.148, 8.435, 9.593], [10.519, 5.391, 10.925], [0.437, 7.912, 4.404], [5.324, 9.668, 0.918], [8.876, 3.974, 9.383], [5.456, 2.29, 0.708], [7.278, 1.081, 9.577], [10.161, 0.383, 5.529], [10.642, 8.545, 9.571], [2.339, 0.989, 2.526], [8.27, 3.032, 0.468], [8.946, 3.126, 5.617], [10.267, 9.328, 1.084], [3.956, 7.459, 1.035], [5.896, 9.268, 4.163], [4.745, 0.405, 9.742], [3.32, 9.605, 2.497], [6.942, 5.935, 10.097], [7.332, 0.932, 1.781], [8.641, 9.748, 3.531], [8.895, 2.567, 3.096], [7.788, 9.954, 0.337], [7.231, 1.852, 6.925], [4.611, 11.047, 7.269], [8.745, 7.207, 0.124], [1.487, 8.633, 0.24], [7.852, 7.592, 4.74], [9.661, 2.002, 8.028], [7.517, 10.16, 5.882], [2.355, 1.664, 8.079], [3.991, 0.339, 4.446], [5.35, 8.398, 7.138], [0.646, 3.234, 9.64], [1.213, 6.704, 1.76], [3.578, 8.102, 4.805], [10.913, 5.019, 7.24], [0.818, 10.46, 8.652], [1.984, 5.199, 10.78], [1.641, 7.011, 7.721], [2.333, 10.949, 10.656], [4.441, 6.54, 8.61], [1.95, 4.908, 3.187], [10.077, 0.702, 0.059], [1.669, 10.222, 4.483], [1.875, 5.749, 5.658], [4.937, 2.237, 6.174], [3.667, 8.962, 9.328], [4.287, 6.059, 3.161], [0.556, 3.401, 1.218], [11.007, 8.915, 6.67], [3.275, 2.98, 4.315], [4.704, 4.785, 10.891], [10.727, 0.145, 2.819], [5.223, 3.212, 8.72], [0.265, 2.899, 4.168], [9.788, 6.82, 2.378], [9.287, 10.275, 8.191], [6.619, 7.485, 2.229], [7.338, 4.661, 7.34], [3.38, 3.607, 1.618], [7.133, 4.534, 4.089], [2.334, 4.319, 7.962]], "Si": [[9.766, 3.329, 4.213], [2.744, 10.803, 3.438], [10.657, 9.411, 8.173], [1.413, 5.482, 7.282], [2.158, 2.996, 8.943], [4.233, 3.279, 0.24], [4.485, 1.917, 4.67], [0.673, 4.283, 10.919], [4.899, 8.083, 8.654], [7.505, 9.171, 4.598]]}}, "run_times": ["melt and quench on the learned potential PET-MAD-S 1.6 (with VASP's single points, to correct its pressure), 3 runs (102 atoms): 4,100 to 6,893 s each on 4 vCPUs (AMD EPYC, Intel Xeon).", "r²SCAN+rVV10 relaxation in VASP, 6 runs (99 to 102 atoms): 292 to 1,694 s each on 16 vCPUs (AMD EPYC, Intel Xeon).", "r²SCAN response to a field in VASP, 4 runs (99 to 102 atoms): 719 to 2,144 s each on 16 vCPUs (AMD EPYC, Intel Xeon).", "r²SCAN+rVV10 force constants in VASP, 4 runs (99 to 102 atoms): 513 to 877 s each on 16 vCPUs (AMD EPYC, Intel Xeon).", "r²SCAN+rVV10 elastic constants in VASP, 6 runs (99 to 102 atoms): 1,227 to 1,887 s each on 16 vCPUs (AMD EPYC).", "HSE06 levels in VASP, 4 runs (99 to 102 atoms): 152 to 370 s each on 16 vCPUs (AMD EPYC, Intel Xeon).", "r²SCAN optical spectrum in VASP, 4 runs (99 to 102 atoms): 516 to 680 s each on 16 vCPUs (AMD EPYC, Intel Xeon).", "melt and quench on the learned potential PET-MAD-S 1.6, 3 runs (99 to 102 atoms): 7,546 to 7,754 s each on 4 vCPUs (AMD EPYC).", "r²SCAN response to a field in VASP (again, by damped steps, as the Born charges had missed their sum rule) (102 atoms): 1,377 s on 16 vCPUs (Intel Xeon)."]}